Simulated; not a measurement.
{"formula": "GaAl7O12", "space_group": "R-3", "property": "vacancy", "of": {"defect": "Ga vacancy", "charge": 0}, "method": {"name": "r²SCAN supercell, relaxed in a fixed cell", "program": "dft", "known_error": "In 25 pure metals the vacancy's energy was 0.3 eV from the measured one on average and up to 1.1 eV off, and five vacancies other than O's in compounds with a gap were 0.2 to 1.1 eV too low; no alloy or metallic compound was checked, and of magnetic compounds only two oxides, whose O vacancies were 0.3 and 0.9 eV too high."}, "notes": ["It is in a supercell of 80 atoms that repeats every 9.6 Å.", "In the compound the chemical potential of Ga is at most its element's, and wherever it is lower, the vacancy costs less by as much.", "Only the neutral defect was calculated, though in a crystal with a gap a charged one may cost less.", "The remaining notes are on the crystal's structure and ground state.", "The gap in r²SCAN is typically 20 to 30% too narrow, by our tests."], "caution": "Some of these results are doubtful; see the notes after them.", "structure": {"cell": {"a": 9.575, "c": 13.056}, "sites": [["Ga", "6c", 0, 0, 0.1435], ["Al", "6c", 0, 0, 0.3511], ["Al", "18f", 0.0017, 0.5011, 0.1475], ["Al", "18f", 0.0024, 0.5004, 0.3514], ["O", "18f", 0.0005, 0.347, 0.7513], ["O", "18f", 0.0025, 0.1565, 0.2523], ["O", "18f", 0.0138, 0.179, 0.5833], ["O", "18f", 0.0139, 0.8276, 0.0815]], "relaxed_in": "r²SCAN", "starting_structure": "an ordered model of a disordered alloy, made by putting other elements into a structure from the Materials Project or the Crystallography Open Database and relaxing it with the learned potential PET-OMat"}, "values": {"formation_energy_with_its_atom_put_in_its_element_eV": 9.82, "the_same_with_no_atom_moved_eV": 10.73, "element_as": "α-Ga (space group Cmce)", "change_of_net_moment_muB": 3.0}, "ground_state": {"method": "r²SCAN", "program": "dft", "energy_above_hull_meV_per_atom": 8, "magnetic_order": "none"}, "notes_on_the_results": {"notes": ["Relaxing moves the nearest atoms: 6 O by 0.11 Å outwards on average.", "The crystal's gap in r²SCAN is 6.36 eV, and the vacancy leaves 2.0 electrons in it, about 0.4 eV above the valence band, and 3.0 empty states in it, about 0.8 eV above the valence band. Further filled levels lie up to about 0.1 eV above the valence band.", "Many real oxides, nitrides and halides trap a hole on one or two anions beside a cation's vacancy, and a functional without exact exchange tends to spread it. So such a vacancy's empty levels may lie much deeper in the gap, and nothing here shows that it is a shallow acceptor.", "A learned potential (PET-OMat) gave DFT its first guess. It also pushed the atoms around this vacancy to look for other minima, and found three low ones, of which DFT took the two lowest. None of those led DFT to a clearly lower form. Four further starting structures for DFT had a new bond between two of the vacancy's anions. Those gave no clearly lower form. Also relaxed: the same site from a pushed guess, 0.19 eV higher (its largest move is Ga's 1.87 Å, its shortest new contact is Ga–O at 1.97 Å and its highest filled level lies about 0.4 eV above the valence band); the same site from another pushed guess, 0.59 eV higher (its largest move is O's 0.84 Å, its shortest new contact is O–O at 1.50 Å and its highest filled level lies about 0.7 eV above the valence band); the same site from a starting structure with bonded anions, 0.81 eV higher (its largest move is O's 1.69 Å, its shortest new contact is O–O at 1.39 Å and its highest filled level lies about 1.3 eV above the valence band); the same site from a starting structure with bonded anions, 1.42 eV higher; the same site from a starting structure with bonded anions, 1.70 eV higher."]}, "run_times": {"this_property": ["The learned potential PET-OMat, relaxations of a supercell with a vacancy (79 atoms, 1 defect position): 44 s on 16 vCPUs (AMD EPYC).", "r²SCAN relaxation in a fixed cell, 15 runs (2×2×2 k-mesh): from 14 s (80 atoms, 5 steps) to 2.1 min (79 atoms, spin-polarised, 7 steps) on 16 vCPUs, summing to 11 min.", "r²SCAN single point, 20 runs (79 atoms, spin-polarised): from 13 s to 38 s (both of those: 2×2×2 k-mesh) on 16 vCPUs (AMD EPYC), summing to 9.1 min.", "r²SCAN single point, 2 runs (40 atoms): 12 s (16 k-points) and 17 s (50 k-points) on 4 vCPUs (AMD EPYC).", "Together these used 5.5 vCPU-hours.", "Its runs, timed or not, include those on the perfect crystal, but not any shared ones behind its element's energy."]}}